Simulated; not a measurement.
{"material": "GaSb/CdS₀.₆₈₇₅Se₀.₃₁₂₅ on InAs(110)", "family": "junctions between semiconductors of different families", "design": {"substrate": "InAs", "face": "110", "first": "GaSb", "second": "CdS0.6875Se0.3125"}, "junction": "GaSb/CdS₀.₆₈₇₅Se₀.₃₁₂₅ on InAs(110)", "substrate": "InAs", "face": "110", "method": "VASP. Each layer is strained to the substrate's lattice and relaxed in r²SCAN+rVV10. Its band edges are HSE06's, plus the shift that spin–orbit coupling gives the valence edge in r²SCAN. A superlattice of the two, relaxed in r²SCAN, lines them up. An alloy's conduction edge is the centre of its lowest unfolded valley. Its valence edge comes from the centre of its cell's three top levels, split again by the standard three-band formula, with its parents' calculated splitting under this strain and the cell's own strength of spin–orbit coupling.", "check_against_measurements": {"summary": "Against 14 measured junctions between families, the barrier for holes missed by 0.38 eV on average and by up to 0.75. Ten have germanium or its tin alloy as one side, six of them from one laboratory, and all ten steps came out too large in size. Only two join a III–V to a II–VI, and both came out about 0.2 eV too small. The other two, with silicon and copper chloride, came out 0.6 eV too small, and silicon-rich layers were left out of these rules after that was seen. Ten were measured on (001), where the offset depends on the interface's make-up, and all were calculated on (110). Barriers for electrons missed by 0.34 on average, their changes were no better than predicting none, and the gaps weren't scored.", "properties": {"barrier for holes": {"bar": "missed, with values 0.38 eV off on average against a bar of 0.34, though its error in a change is 0.17 where predicting no change has 0.49", "least_change_taken_as_resolved": "0.65 eV"}}, "failed": {"barrier for electrons": "an error in a change of 0.34 eV, against a bar of 0.17 and 0.33 for predicting no change"}}, "limits": "The atoms are at rest and the interfaces abrupt. Each layer is taken as coherent and uniform, whether or not it could be grown so. This method's gaps are mostly too small, by up to about 0.3 eV in cubic III–V compounds, 0.5 in cubic II–VI ones and 0.9 in ZnO, so it can close a narrow gap that is really open. Real interfaces between families mix and dope each other, which is left out. Against the centre of the top levels in cells of 256 atoms, in r²SCAN without spin–orbit coupling, an alloy's valence edge was mostly within 0.04 eV, but up to 0.12 too low in alloys of very unlike anions, whose highest, partly localised level lay up to 0.18 above it. The small cell also mixes the valleys, so the conduction edge can lie 0.3 eV above the cell's lowest level, and is then uncertain by about 0.1.", "definition": "A barrier is the step in energy that a carrier meets in passing from the first layer into the second, as the mean of the superlattice's two interfaces. For electrons it is the second layer's conduction edge less the first's, and for holes the first layer's valence edge less the second's.", "barriers_eV": {"HSE06": {"electrons": -0.747, "holes": 1.555}, "HSE06 with spin–orbit coupling": {"electrons": -0.747, "holes": 1.746}}, "alignment_as_calculated": "of type III (a broken gap), with electrons in the second layer and holes in the first, whose edges overlap by 0.13 eV (within the method's error of touching)", "first_layer": {"material": "GaSb", "cell": "four atoms", "unstrained_a_by_Vegards_law_A": 6.109, "mean_strain_in_plane_percent": -0.38, "strain_along_growth_axis_percent": 0.23, "mean_tensile_stress_in_plane_GPa": -0.5, "mean_bond_lengths_A": {"Ga–Sb": 2.641}, "band_gap_eV": {"HSE06": 0.837, "HSE06 with spin–orbit coupling": 0.619}, "HSE06_valleys_above_conduction_edge_eV": {"Γ": [-0.0], "L": [0.19, 0.19, 0.13, 0.13], "Δ": [0.51, 0.51, 0.48], "X": [0.56, 0.56, 0.53]}, "r2SCAN_splitting_of_top_two_valence_bands_eV": 0.033, "structure_before_relaxing": {"cell_A": [[4.303, 0.0, 0.0], [0.0, 6.086, 0.0], [0.0, 0.0, 4.33]], "symbols": ["Ga", "Sb", "Ga", "Sb"], "positions_A": [[0.0, 0.0, 1.082], [0.0, 1.522, 3.247], [2.152, 3.043, 3.247], [2.152, 4.564, 1.082]]}, "structure_after_relaxing": {"cell_A": [[4.303, 0.0, 0.0], [0.0, 6.086, 0.0], [0.0, 0.0, 4.33]], "symbols": ["Ga", "Sb", "Ga", "Sb"], "positions_A": [[-0.0, 0.003, 1.082], [0.0, 1.519, 3.247], [2.152, 3.046, 3.247], [2.152, 4.562, 1.082]]}}, "second_layer": {"material": "CdS0.6875Se0.3125", "cell": "one special quasirandom structure of 32 atoms", "unstrained_a_by_Vegards_law_A": 5.942, "mean_strain_in_plane_percent": 2.42, "strain_along_growth_axis_percent": -2.5, "mean_tensile_stress_in_plane_GPa": 2.1, "mean_bond_lengths_A": {"Cd–S": 2.568, "Cd–Se": 2.656}, "band_gap_eV": {"HSE06": 1.645, "HSE06 with spin–orbit coupling": 1.617}, "HSE06_valleys_above_conduction_edge_eV": {"Γ": [0.0], "L": [1.82, 1.82, 2.09, 2.09], "X": [2.46, 2.46, 2.39], "Δ": [2.56, 2.57, 2.48]}, "splitting_of_top_two_valence_bands_from_its_parents_under_this_strain_eV": 0.165, "small_cells_own_highest_level_above_the_valence_edge_eV": 0.024, "structure_before_relaxing": {"cell_A": [[8.607, 0.0, 0.0], [0.0, 12.172, 0.0], [0.0, 0.0, 8.283]], "symbols": ["Cd", "S", "Cd", "S", "Cd", "Se", "Cd", "S", "Cd", "S", "Cd", "S", "Cd", "S", "Cd", "Se", "Cd", "S", "Cd", "S", "Cd", "S", "Cd", "S", "Cd", "S", "Cd", "Se", "Cd", "Se", "Cd", "Se"], "positions_A": [[0.0, 0.0, 1.035], [0.0, 1.522, 3.106], [2.152, 3.043, 3.106], [2.152, 4.564, 1.035], [0.0, 0.0, 5.177], [0.0, 1.522, 7.248], [2.152, 3.043, 7.248], [2.152, 4.564, 5.177], [0.0, 6.086, 1.035], [0.0, 7.608, 3.106], [2.152, 9.129, 3.106], [2.152, 10.65, 1.035], [0.0, 6.086, 5.177], [0.0, 7.608, 7.248], [2.152, 9.129, 7.248], [2.152, 10.65, 5.177], [4.303, 0.0, 1.035], [4.303, 1.522, 3.106], [6.455, 3.043, 3.106], [6.455, 4.564, 1.035], [4.303, 0.0, 5.177], [4.303, 1.522, 7.248], [6.455, 3.043, 7.248], [6.455, 4.564, 5.177], [4.303, 6.086, 1.035], [4.303, 7.608, 3.106], [6.455, 9.129, 3.106], [6.455, 10.65, 1.035], [4.303, 6.086, 5.177], [4.303, 7.608, 7.248], [6.455, 9.129, 7.248], [6.455, 10.65, 5.177]]}, "structure_after_relaxing": {"cell_A": [[8.607, 0.0, 0.0], [0.0, 12.172, 0.0], [0.0, 0.0, 8.193]], "symbols": ["Cd", "S", "Cd", "S", "Cd", "Se", "Cd", "S", "Cd", "S", "Cd", "S", "Cd", "S", "Cd", "Se", "Cd", "S", "Cd", "S", "Cd", "S", "Cd", "S", "Cd", "S", "Cd", "Se", "Cd", "Se", "Cd", "Se"], "positions_A": [[0.063, -0.02, 1.086], [0.007, 1.613, 3.054], [2.147, 3.03, 3.073], [2.147, 4.597, 1.047], [-0.002, 0.041, 5.058], [0.006, 1.613, 7.186], [2.211, 3.102, 7.168], [2.147, 4.597, 5.097], [0.0, 6.022, 1.029], [0.013, 7.582, 3.065], [2.157, 9.026, 3.02], [2.158, 10.675, 1.049], [0.005, 6.034, 5.116], [0.016, 7.571, 7.176], [2.087, 9.097, 7.227], [2.159, 10.679, 5.1], [4.241, 0.027, 1.027], [4.295, 1.608, 3.057], [6.46, 3.017, 3.066], [6.46, 4.596, 1.047], [4.302, 0.088, 5.12], [4.295, 1.605, 7.186], [6.393, 3.089, 7.174], [6.46, 4.594, 5.097], [4.304, 5.981, 1.083], [4.29, 7.586, 3.064], [6.451, 8.969, 3.067], [6.449, 10.689, 1.047], [4.3, 5.993, 5.059], [4.291, 7.591, 7.175], [6.523, 9.039, 7.173], [6.446, 10.679, 5.098]]}}, "superlattice_before_relaxing": {"cell_A": [[8.607, 0.0, 0.0], [0.0, 12.172, 0.0], [0.0, 0.0, 33.705]], "symbols": ["Ga", "Sb", "Ga", "Sb", "Ga", "Sb", "Ga", "Sb", "Ga", "Sb", "Ga", "Sb", "Ga", "Sb", "Ga", "Sb", "Ga", "Sb", "Ga", "Sb", "Ga", "Sb", "Ga", "Sb", "Ga", "Sb", "Ga", "Sb", "Ga", "Sb", "Ga", "Sb", "Ga", "Sb", "Ga", "Sb", "Ga", "Sb", "Ga", "Sb", "Ga", "Sb", "Ga", "Sb", "Ga", "Sb", "Ga", "Sb", "Ga", "Sb", "Ga", "Sb", "Ga", "Sb", "Ga", "Sb", "Ga", "Sb", "Ga", "Sb", "Ga", "Sb", "Ga", "Sb", "Cd", "S", "Cd", "S", "Cd", "Se", "Cd", "S", "Cd", "S", "Cd", "S", "Cd", "S", "Cd", "Se", "Cd", "S", "Cd", "S", "Cd", "S", "Cd", "S", "Cd", "S", "Cd", "Se", "Cd", "Se", "Cd", "Se", "Cd", "S", "Cd", "S", "Cd", "Se", "Cd", "S", "Cd", "S", "Cd", "S", "Cd", "S", "Cd", "Se", "Cd", "S", "Cd", "S", "Cd", "S", "Cd", "S", "Cd", "S", "Cd", "Se", "Cd", "Se", "Cd", "Se"], "positions_A": [[-0.0, 0.003, 1.082], [-0.0, 1.519, 3.247], [2.152, 3.046, 3.247], [2.152, 4.562, 1.082], [-0.0, 0.003, 5.412], [-0.0, 1.519, 7.577], [2.152, 3.046, 7.577], [2.152, 4.562, 5.412], [-0.0, 0.003, 9.742], [-0.0, 1.519, 11.907], [2.152, 3.046, 11.907], [2.152, 4.562, 9.742], [-0.0, 0.003, 14.071], [-0.0, 1.519, 16.236], [2.152, 3.046, 16.236], [2.152, 4.562, 14.071], [-0.0, 6.089, 1.082], [-0.0, 7.605, 3.247], [2.152, 9.132, 3.247], [2.152, 10.648, 1.082], [-0.0, 6.089, 5.412], [-0.0, 7.605, 7.577], [2.152, 9.132, 7.577], [2.152, 10.648, 5.412], [-0.0, 6.089, 9.742], [-0.0, 7.605, 11.907], [2.152, 9.132, 11.907], [2.152, 10.648, 9.742], [-0.0, 6.089, 14.071], [-0.0, 7.605, 16.236], [2.152, 9.132, 16.236], [2.152, 10.648, 14.071], [4.303, 0.003, 1.082], [4.303, 1.519, 3.247], [6.455, 3.046, 3.247], [6.455, 4.562, 1.082], [4.303, 0.003, 5.412], [4.303, 1.519, 7.577], [6.455, 3.046, 7.577], [6.455, 4.562, 5.412], [4.303, 0.003, 9.742], [4.303, 1.519, 11.907], [6.455, 3.046, 11.907], [6.455, 4.562, 9.742], [4.303, 0.003, 14.071], [4.303, 1.519, 16.236], [6.455, 3.046, 16.236], [6.455, 4.562, 14.071], [4.303, 6.089, 1.082], [4.303, 7.605, 3.247], [6.455, 9.132, 3.247], [6.455, 10.648, 1.082], [4.303, 6.089, 5.412], [4.303, 7.605, 7.577], [6.455, 9.132, 7.577], [6.455, 10.648, 5.412], [4.303, 6.089, 9.742], [4.303, 7.605, 11.907], [6.455, 9.132, 11.907], [6.455, 10.648, 9.742], [4.303, 6.089, 14.071], [4.303, 7.605, 16.236], [6.455, 9.132, 16.236], [6.455, 10.648, 14.071], [0.063, 12.152, 18.405], [0.007, 1.613, 20.373], [2.147, 3.03, 20.391], [2.147, 4.597, 18.366], [8.605, 0.041, 22.377], [0.006, 1.613, 24.504], [2.211, 3.102, 24.487], [2.147, 4.597, 22.416], [0.0, 6.022, 18.347], [0.013, 7.582, 20.383], [2.157, 9.026, 20.338], [2.158, 10.675, 18.368], [0.005, 6.034, 22.434], [0.016, 7.571, 24.495], [2.087, 9.097, 24.545], [2.159, 10.679, 22.419], [4.241, 0.027, 18.346], [4.295, 1.608, 20.375], [6.46, 3.017, 20.384], [6.46, 4.596, 18.365], [4.302, 0.088, 22.439], [4.295, 1.605, 24.505], [6.393, 3.089, 24.493], [6.46, 4.594, 22.416], [4.304, 5.981, 18.402], [4.29, 7.586, 20.383], [6.451, 8.969, 20.386], [6.449, 10.689, 18.365], [4.3, 5.993, 22.378], [4.291, 7.591, 24.493], [6.523, 9.039, 24.492], [6.446, 10.679, 22.416], [0.063, 12.152, 26.598], [0.007, 1.613, 28.566], [2.147, 3.03, 28.584], [2.147, 4.597, 26.559], [8.605, 0.041, 30.57], [0.006, 1.613, 32.697], [2.211, 3.102, 32.68], [2.147, 4.597, 30.609], [0.0, 6.022, 26.541], [0.013, 7.582, 28.577], [2.157, 9.026, 28.532], [2.158, 10.675, 26.561], [0.005, 6.034, 30.627], [0.016, 7.571, 32.688], [2.087, 9.097, 32.738], [2.159, 10.679, 30.612], [4.241, 0.027, 26.539], [4.295, 1.608, 28.569], [6.46, 3.017, 28.578], [6.46, 4.596, 26.559], [4.302, 0.088, 30.632], [4.295, 1.605, 32.698], [6.393, 3.089, 32.686], [6.46, 4.594, 30.609], [4.304, 5.981, 26.595], [4.29, 7.586, 28.576], [6.451, 8.969, 28.579], [6.449, 10.689, 26.559], [4.3, 5.993, 30.571], [4.291, 7.591, 32.687], [6.523, 9.039, 32.685], [6.446, 10.679, 30.61]]}, "superlattice_after_relaxing": {"cell_A": [[8.607, 0.0, 0.0], [0.0, 12.172, 0.0], [0.0, 0.0, 33.705]], "symbols": ["Ga", "Sb", "Ga", "Sb", "Ga", "Sb", "Ga", "Sb", "Ga", "Sb", "Ga", "Sb", "Ga", "Sb", "Ga", "Sb", "Ga", "Sb", "Ga", "Sb", "Ga", "Sb", "Ga", "Sb", "Ga", "Sb", "Ga", "Sb", "Ga", "Sb", "Ga", "Sb", "Ga", "Sb", "Ga", "Sb", "Ga", "Sb", "Ga", "Sb", "Ga", "Sb", "Ga", "Sb", "Ga", "Sb", "Ga", "Sb", "Ga", "Sb", "Ga", "Sb", "Ga", "Sb", "Ga", "Sb", "Ga", "Sb", "Ga", "Sb", "Ga", "Sb", "Ga", "Sb", "Cd", "S", "Cd", "S", "Cd", "Se", "Cd", "S", "Cd", "S", "Cd", "S", "Cd", "S", "Cd", "Se", "Cd", "S", "Cd", "S", "Cd", "S", "Cd", "S", "Cd", "S", "Cd", "Se", "Cd", "Se", "Cd", "Se", "Cd", "S", "Cd", "S", "Cd", "Se", "Cd", "S", "Cd", "S", "Cd", "S", "Cd", "S", "Cd", "Se", "Cd", "S", "Cd", "S", "Cd", "S", "Cd", "S", "Cd", "S", "Cd", "Se", "Cd", "Se", "Cd", "Se"], "positions_A": [[0.001, 0.148, 1.131], [0.001, 1.741, 3.247], [2.15, 3.269, 3.297], [2.152, 4.73, 1.119], [0.001, 0.223, 5.413], [0.001, 1.743, 7.577], [2.152, 3.268, 7.614], [2.152, 4.785, 5.45], [0.0, 0.222, 9.734], [-0.001, 1.737, 11.894], [2.152, 3.259, 11.949], [2.152, 4.78, 9.78], [0.001, 0.237, 14.056], [0.008, 1.692, 16.239], [2.151, 3.211, 16.254], [2.153, 4.786, 14.115], [0.001, 6.241, 1.07], [0.0, 7.845, 3.198], [2.155, 9.379, 3.293], [2.154, 10.822, 1.1], [0.001, 6.317, 5.371], [0.001, 7.821, 7.556], [2.153, 9.348, 7.619], [2.153, 10.871, 5.461], [0.0, 6.308, 9.725], [-0.001, 7.826, 11.887], [2.152, 9.351, 11.956], [2.152, 10.867, 9.782], [0.003, 6.317, 14.046], [0.007, 7.76, 16.238], [2.152, 9.289, 16.266], [2.151, 10.874, 14.131], [4.303, 0.176, 1.042], [4.304, 1.741, 3.2], [6.458, 3.269, 3.295], [6.455, 4.73, 1.116], [4.304, 0.227, 5.382], [4.303, 1.742, 7.559], [6.456, 3.268, 7.616], [6.456, 4.785, 5.451], [4.304, 0.225, 9.726], [4.305, 1.736, 11.894], [6.456, 3.265, 11.961], [6.456, 4.78, 9.785], [4.302, 0.236, 14.062], [4.295, 1.69, 16.252], [6.455, 3.196, 16.276], [6.455, 4.785, 14.136], [4.303, 6.223, 1.154], [4.304, 7.845, 3.245], [6.453, 9.379, 3.297], [6.454, 10.825, 1.109], [4.304, 6.311, 5.403], [4.304, 7.822, 7.574], [6.455, 9.346, 7.614], [6.455, 10.872, 5.461], [4.304, 6.306, 9.734], [4.305, 7.827, 11.888], [6.455, 9.354, 11.939], [6.455, 10.868, 9.77], [4.301, 6.317, 14.041], [4.297, 7.761, 16.227], [6.455, 9.257, 16.201], [6.456, 10.876, 14.106], [0.07, 12.038, 18.316], [0.009, 1.4, 20.382], [2.149, 2.812, 20.346], [2.15, 4.407, 18.294], [8.605, -0.181, 22.379], [0.005, 1.388, 24.505], [2.208, 2.881, 24.452], [2.147, 4.375, 22.379], [-0.002, 5.897, 18.292], [0.012, 7.347, 20.42], [2.154, 8.773, 20.287], [2.154, 10.47, 18.316], [0.003, 5.806, 22.464], [0.014, 7.356, 24.507], [2.087, 8.884, 24.492], [2.158, 10.453, 22.355], [4.234, -0.122, 18.349], [4.294, 1.398, 20.432], [6.457, 2.792, 20.346], [6.456, 4.403, 18.307], [4.302, -0.142, 22.474], [4.293, 1.383, 24.524], [6.393, 2.867, 24.459], [6.459, 4.369, 22.381], [4.305, 5.885, 18.264], [4.291, 7.346, 20.376], [6.452, 8.723, 20.332], [6.453, 10.505, 18.333], [4.301, 5.774, 22.384], [4.292, 7.375, 24.491], [6.523, 8.831, 24.45], [6.447, 10.453, 22.358], [0.062, 11.933, 26.606], [0.009, 1.386, 28.584], [2.148, 2.81, 28.547], [2.148, 4.377, 26.527], [8.604, -0.198, 30.587], [-0.001, 1.425, 32.711], [2.22, 2.954, 32.71], [2.149, 4.375, 30.571], [-0.0, 5.802, 26.551], [0.014, 7.35, 28.596], [2.156, 8.794, 28.481], [2.156, 10.451, 26.52], [0.002, 5.798, 30.651], [0.0, 7.399, 32.712], [2.079, 8.964, 32.757], [2.156, 10.45, 30.549], [4.24, -0.199, 26.555], [4.294, 1.38, 28.588], [6.458, 2.789, 28.533], [6.458, 4.375, 26.525], [4.303, -0.163, 30.64], [4.305, 1.394, 32.712], [6.387, 2.961, 32.701], [6.459, 4.372, 30.553], [4.304, 5.771, 26.598], [4.291, 7.356, 28.598], [6.452, 8.742, 28.548], [6.45, 10.464, 26.533], [4.302, 5.767, 30.607], [4.303, 7.439, 32.708], [6.528, 8.959, 32.779], [6.449, 10.448, 30.578]]}, "run_times": ["r²SCAN+rVV10 relaxation of a strained layer in VASP, 2 runs (4 to 32 atoms): 219 to 3,219 s each on 16 vCPUs (AMD EPYC, Intel Xeon).", "r²SCAN and HSE06 levels of a strained layer in VASP, 2 runs (4 to 32 atoms): 164 to 2,442 s each on 16 vCPUs (AMD EPYC, Intel Xeon).", "r²SCAN levels of a strained layer, without and with spin–orbit coupling, in VASP, 2 runs (4 to 32 atoms): 67 to 1,217 s each on 16 vCPUs (AMD EPYC).", "r²SCAN relaxation of the superlattice in VASP, 2 runs (128 atoms): 2,057 to 5,098 s each on 60 vCPUs (AMD EPYC, Intel Xeon)."]}